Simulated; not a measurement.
{"material": "amorphous Si₇₀La₃₀ oxide", "family": "silicate glasses and oxynitrides", "design": {"base": "Si", "second": "La", "second_percent": 30, "third": null, "third_percent": 0, "fourth": null, "fourth_percent": 0, "nitrogen": 0}, "nominal_atomic_percent": {"La": 10.53, "O": 64.91, "Si": 24.56}, "method": "One cell of this glass, which learned potentials quenched from the melt and DFT then relaxed. One cell's values scatter about the glass's. Springs kept the hot anions from pairing. So fast a quench leaves more disorder than a real glass has, and the composition may really crystallise or unmix. VASP then calculated the cells in r²SCAN+rVV10 at one k-point, without spin. A cell counts as relaxed if no force is over 0.15 eV/Å. A learned potential proposes how the ions follow a strain or a field, and directions in which it slides are pinned. That can leave one cell's modulus a fifth too high. The moduli are Voigt's averages, an upper bound. Neighbours are counted within 1.32 times the cation's usual distance to its three nearest anions, and their means are over the cations. The mean bond length averages each kind of bond's median. The formation energy is from the elements' crystals and molecules, whose runs had their own cutoff and k-meshes, with no correction. The electrons' responses are plain r²SCAN's. The spectrum is of independent electrons on a finer mesh, with the empty bands raised by HSE06's shift. Tauc's line is fitted where α is 30,000 to 200,000 per cm, and no gap is given where it ends well below the cells' lowest transitions. The index is at 633 nm, from ε∞ in a finite field, with that spectrum's dispersion.", "check_against_measurements": {"summary": "Against measurements on dense films and bulk glasses of oxides and oxynitrides, this method's mean error, and its root-mean-square error in a change, were: density 1% low and 5% (45 cases); Young's modulus 18% low and 21% (29 cases); index 1% high and 3% (34 cases); dielectric constant κ 3% low and 37% (76 cases); Tauc gap 13% low and 23% (31 cases, and 1 with no value). Over amorphous materials of all sorts, they were 1% high and 2% for 50 bond lengths, and 1% high and 13% for 53 coordination numbers. No formation energy or thermal conductivity was compared.", "properties": {"density": {"bar": "met", "least_change_taken_as_resolved": "12%"}, "Young's modulus": {"bar": "missed, with an error in a change of 21% (23% among films), against a bar of 11% and 64% for predicting no change", "least_change_taken_as_resolved": "26%"}, "refractive index": {"bar": "missed, with an error in a change of 4.1% among films, against a bar of 3.5% and 19% for predicting no change", "least_change_taken_as_resolved": "7%"}, "dielectric constant κ": {"bar": "missed, with an error in a change of 37% (45% among films), against a bar of 15% and 90% for predicting no change", "least_change_taken_as_resolved": "57%"}, "Tauc gap": {"bar": "missed, with an error in a change of 23%, against a bar of 9% and 39% for predicting no change", "least_change_taken_as_resolved": "26%"}, "mean bond length": {"bar": "missed, with an error in a change of 2.7% among films, against a bar of 2% and 22% for predicting no change", "least_change_taken_as_resolved": "4%"}, "mean coordination number": {"bar": "missed, with an error in a change of 13% (15% among films), against a bar of 10% and 69% for predicting no change", "least_change_taken_as_resolved": "17%"}}}, "known_limit": "In the comparison with measurements, five of nine films with much La or Zr had a calculated κ of 1.6 to 1.8 times the measured one, though two of LaLuO₃ had a third too little. So a rise in κ that comes from adding either may not be real.", "atoms_in_the_cell": {"La": 10, "O": 65, "Si": 25}, "density_g_per_cm3": 3.689, "youngs_modulus_gpa": 60.96, "mean_coordination": 4.743, "mean_bond_length_angstrom": 1.984, "formation_energy_ev_per_atom": -3.196, "bulk_modulus_gpa": 47.825, "shear_modulus_gpa": 23.673, "failures": [], "structure_from_the_learned_potential": {"cubic_cell_side_angstrom": 11.182, "positions_angstrom": {"La": [[2.83, 0.18, 3.589], [2.044, 9.55, 10.34], [1.197, 8.2, 5.917], [5.396, 11.009, 0.544], [2.787, 5.255, 3.778], [8.925, 9.862, 4.428], [6.567, 1.629, 4.497], [10.363, 4.529, 0.289], [3.254, 5.318, 10.978], [1.518, 3.386, 8.012]], "O": [[4.82, 1.42, 2.699], [4.423, 10.091, 9.854], [1.931, 7.122, 9.683], [6.456, 10.35, 4.682], [8.681, 8.098, 8.635], [4.372, 10.479, 7.25], [8.95, 6.245, 6.794], [3.075, 4.193, 9.055], [10.383, 6.877, 1.979], [8.67, 0.764, 5.855], [7.707, 4.171, 0.397], [8.241, 9.119, 2.354], [0.31, 4.927, 9.381], [0.211, 10.844, 10.086], [1.667, 10.564, 5.486], [6.581, 9.715, 8.343], [5.49, 8.273, 6.08], [1.123, 1.143, 2.561], [1.062, 8.61, 0.961], [6.07, 3.863, 9.32], [3.169, 6.916, 6.041], [3.395, 9.862, 1.583], [0.536, 3.688, 3.226], [4.251, 1.218, 5.47], [9.825, 4.431, 5.035], [9.6, 0.082, 0.817], [5.427, 5.841, 6.981], [6.295, 3.386, 6.647], [7.138, 6.85, 1.334], [9.817, 2.635, 7.433], [4.962, 6.834, 10.928], [11.058, 0.458, 7.133], [5.624, 8.867, 1.761], [1.23, 5.832, 0.957], [9.207, 6.838, 4.24], [7.315, 6.149, 9.978], [8.692, 10.509, 9.697], [3.187, 3.608, 2.065], [7.163, 3.272, 2.957], [1.57, 9.675, 7.889], [7.449, 1.884, 8.459], [9.936, 8.715, 6.36], [2.426, 1.036, 7.446], [10.669, 6.995, 10.636], [4.402, 8.011, 8.255], [6.527, 7.816, 3.855], [3.708, 1.346, 0.449], [4.187, 9.14, 3.92], [8.716, 4.032, 9.301], [9.712, 1.708, 9.915], [5.407, 3.276, 0.861], [3.556, 7.082, 2.365], [7.5, 1.642, 0.936], [0.811, 3.082, 0.618], [4.833, 1.768, 8.085], [1.295, 4.121, 5.718], [10.902, 2.088, 5.122], [11.081, 7.134, 7.97], [8.413, 0.654, 3.185], [4.75, 4.458, 4.764], [10.984, 8.781, 3.861], [7.017, 8.647, 10.613], [7.285, 5.195, 5.131], [0.711, 6.449, 4.229], [9.93, 2.427, 1.89]], "Si": [[0.053, 3.658, 4.803], [4.535, 7.194, 6.836], [8.882, 1.161, 1.767], [10.654, 7.239, 3.545], [0.376, 7.213, 0.874], [0.479, 6.54, 9.377], [8.918, 2.494, 8.76], [10.027, 1.424, 6.314], [8.808, 5.661, 5.285], [7.032, 8.127, 2.329], [7.348, 4.567, 10.021], [0.442, 2.475, 2.059], [5.875, 4.791, 5.823], [9.933, 0.123, 10.411], [4.15, 2.437, 1.556], [6.103, 2.746, 8.129], [5.668, 8.965, 4.663], [4.066, 8.576, 2.325], [4.023, 0.845, 6.998], [6.506, 7.126, 11.022], [6.919, 3.142, 1.417], [9.588, 7.595, 7.422], [1.359, 10.995, 7.023], [7.792, 9.242, 9.304], [4.962, 9.538, 8.434]]}}, "structure_relaxed_by_dft": {"cubic_cell_side_angstrom": 11.212, "positions_angstrom": {"La": [[2.855, 0.193, 3.599], [2.021, 9.557, 10.342], [1.193, 8.21, 5.924], [5.414, 11.034, 0.546], [2.798, 5.274, 3.774], [8.982, 9.909, 4.441], [6.616, 1.63, 4.521], [10.411, 4.48, 0.267], [3.295, 5.349, 10.992], [1.61, 3.428, 7.977]], "O": [[4.867, 1.405, 2.686], [4.426, 10.122, 9.882], [1.93, 7.112, 9.688], [6.497, 10.361, 4.699], [8.707, 8.135, 8.659], [4.389, 10.508, 7.27], [8.944, 6.284, 6.808], [3.146, 4.233, 9.061], [10.421, 6.859, 1.978], [8.704, 0.789, 5.855], [7.743, 4.192, 0.398], [8.281, 9.116, 2.388], [0.335, 4.896, 9.366], [0.199, 10.891, 10.11], [1.682, 10.577, 5.485], [6.596, 9.746, 8.367], [5.508, 8.288, 6.095], [1.086, 1.141, 2.648], [1.058, 8.594, 0.93], [6.095, 3.866, 9.367], [3.176, 6.953, 6.066], [3.412, 9.896, 1.59], [0.493, 3.71, 3.233], [4.281, 1.217, 5.478], [9.835, 4.448, 5.079], [9.585, 0.086, 0.809], [5.433, 5.865, 7.031], [6.298, 3.408, 6.681], [7.162, 6.875, 1.328], [9.851, 2.629, 7.47], [4.984, 6.883, 10.953], [11.088, 0.44, 7.124], [5.653, 8.892, 1.771], [1.253, 5.814, 0.944], [9.216, 6.834, 4.235], [7.332, 6.172, 10.001], [8.711, 10.555, 9.707], [3.184, 3.57, 2.132], [7.196, 3.288, 2.98], [1.563, 9.695, 7.897], [7.464, 1.895, 8.476], [9.966, 8.735, 6.372], [2.433, 1.03, 7.433], [10.702, 6.945, 10.656], [4.416, 8.045, 8.279], [6.52, 7.814, 3.856], [3.781, 1.397, 0.418], [4.213, 9.172, 3.929], [8.737, 4.052, 9.313], [9.71, 1.73, 9.964], [5.416, 3.37, 0.92], [3.56, 7.115, 2.367], [7.492, 1.675, 0.937], [0.804, 3.041, 0.652], [4.842, 1.776, 8.098], [1.306, 4.152, 5.702], [10.934, 2.122, 5.156], [11.097, 7.137, 7.991], [8.394, 0.642, 3.173], [4.726, 4.494, 4.824], [10.997, 8.783, 3.864], [7.048, 8.683, 10.641], [7.282, 5.211, 5.161], [0.693, 6.452, 4.245], [9.934, 2.422, 1.906]], "Si": [[0.036, 3.692, 4.816], [4.547, 7.223, 6.864], [8.874, 1.17, 1.761], [10.667, 7.237, 3.545], [0.381, 7.187, 0.867], [0.478, 6.516, 9.384], [8.935, 2.507, 8.789], [10.065, 1.437, 6.338], [8.807, 5.68, 5.306], [7.057, 8.138, 2.344], [7.377, 4.59, 10.051], [0.418, 2.465, 2.104], [5.874, 4.815, 5.866], [9.946, 0.136, 10.438], [4.185, 2.455, 1.574], [6.11, 2.761, 8.162], [5.693, 8.982, 4.677], [4.089, 8.608, 2.331], [4.041, 0.843, 7.009], [6.534, 7.16, 11.045], [6.94, 3.187, 1.434], [9.608, 7.619, 7.443], [1.364, 11.016, 7.022], [7.815, 9.28, 9.326], [4.975, 9.571, 8.46]]}}, "run_times": ["melt and quench on the learned potential PET-MAD-S 1.6 (with VASP's single points, to correct its pressure), 6 runs (97 to 102 atoms): 3,868 to 13,700 s each on 4 vCPUs (AMD EPYC, Intel Xeon).", "r²SCAN+rVV10 relaxation in VASP, 6 runs (97 to 102 atoms): 293 to 856 s each on 16 vCPUs (AMD EPYC, Intel Xeon).", "r²SCAN response to a field in VASP, 4 runs (97 atoms): 994 to 2,770 s each on 16 vCPUs (AMD EPYC, Intel Xeon).", "r²SCAN+rVV10 force constants in VASP, 4 runs (97 atoms): 568 to 845 s each on 16 vCPUs (AMD EPYC, Intel Xeon).", "r²SCAN+rVV10 elastic constants in VASP, 6 runs (97 to 102 atoms): 1,039 to 2,807 s each on 16 vCPUs (AMD EPYC, Intel Xeon).", "HSE06 levels in VASP, 4 runs (97 atoms): 199 to 332 s each on 16 vCPUs (AMD EPYC, Intel Xeon).", "r²SCAN optical spectrum in VASP, 4 runs (97 atoms): 733 to 928 s each on 16 vCPUs (AMD EPYC, Intel Xeon).", "r²SCAN response to a field in VASP (again, by damped steps, as the Born charges had missed their sum rule) (97 atoms): 2,019 s on 16 vCPUs (Intel Xeon)."]}